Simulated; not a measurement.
{"formula": "Sr2CaBi2", "space_group": "P-3m1", "property": "refractive index and optical absorption", "method": {"name": "r²SCAN with spin–orbit coupling, by independent particles, with the shift that would give HSE06's gap without the coupling, and without excitons, local fields or phonons", "program": "dft", "known_error": "In our tests it missed 15 measured gaps of compounds of Tl, Pb or Bi by 0.4 eV on average, mostly too low, and eight refractive indices were 4% too high."}, "notes": ["Each transition is smeared by 0.1 eV, which limits how well an onset is placed.", "The remaining notes are on the crystal's structure and ground state.", "The ground state's two gaps alone don't show whether spin–orbit coupling has inverted the bands.", "Without spin–orbit coupling, the gap in r²SCAN+rVV10 of a compound of Pb, Bi or Po can be far wider than the real one, as it is in PbTe and Bi₂Te₃.", "With spin–orbit coupling a gap in r²SCAN+rVV10 is usually too narrow, unless the bands are inverted, so it needn't be nearer the real one than the gap without."], "structure": {"cell": {"a": 5.554, "c": 7.14}, "sites": [["Sr", "2d", "1/3", "2/3", 0.3107], ["Ca", "1a", 0, 0, 0], ["Bi", "2d", "1/3", "2/3", 0.7955]], "relaxed_in": "r²SCAN+rVV10", "starting_structure": "a guess, made by putting other elements into another crystal's structure, and relaxing or resizing it with learned potentials"}, "values": {"refractive_index_at_long_wavelengths": 3.34, "electronic_permittivity": 11.1, "refractive_index_at_589_nm": 3.76, "refractive_index_at_589_nm_by_polarisation": {"across c": 3.74, "along c": 3.79}, "birefringence_at_long_wavelengths": 0.002, "birefringence_at_589_nm": 0.049, "abbe_number": null, "onset_of_direct_absorption_at_1_per_μm_eV": 0.89, "onset_above_band_gap_eV": 0.54, "onset_of_direct_absorption_at_10_per_μm_eV": 1.45, "direct_absorption_at_589_nm_per_μm": 34, "efficiency_of_an_ideal_solar_cell_0.5_μm_thick_by_direct_absorption_percent": 6.0}, "ground_state": {"method": "r²SCAN+rVV10", "program": "dft", "energy_above_hull_meV_per_atom": 64, "magnetic_order": "none"}, "notes_on_the_results": {"notes": ["Every transition is moved down by 0.05 eV, which without the coupling would make the least direct gap 0.52 eV, as in HSE06. The coupling narrows r²SCAN's least direct gap by 0.17 eV, to 0.40 eV, which the shift makes 0.35 eV. It narrows r²SCAN's band gap by 0.17 eV, and the same change turns the 0.52 eV in HSE06 into 0.35 eV.", "Direct absorption that is under 1 per μm, but can still matter in a thick piece, begins at the least direct gap of 0.35 eV.", "Some polarisation reaches 1 per μm at 0.48 eV, and at 1.05 eV all of them do, a spread of 0.58 eV. By axis, it is first reached at 1.05 eV across c and 0.48 eV along c. In between, the strongest absorption falls back to 1.7 per μm, at 0.86 eV.", "Up to 7 eV, the mean ε₂, smoothed by 0.1 eV, has a peak of 13 at 2.5 eV.", "Light of 589 nm lies above the direct gap, so the index there is the real part of a complex one, which we haven't tested and which can change fast with the wavelength. The mean index doesn't rise from 656 nm to 486, where it is 3.82 and 3.14, so it has no Abbe number.", "Sunlight (AM1.5G) offers 67.7 mA/cm² above the band gap of 0.35 eV, of which a film 500 nm thick on a mirror, with no reflection at its front, absorbs 56.8. With only the radiative loss of a perfect absorber with that gap, a film's efficiency would be 6.0%.", "Without the coupling, by the same functional and shift, absorption would reach 1 per μm at 1.21 eV, which is 0.69 eV above its band gap of 0.52 eV; the spread between polarisations would be 0.71 eV; at 589 nm the absorption would be 21 per μm and the index 3.93; a film's efficiency would be 11.4%."]}, "run_times": {"this_property": ["r²SCAN single point, 2 runs (5 atoms): 6 s (4×4×4 k-mesh) and 8 s (288 k-points) on 4 vCPUs (AMD EPYC).", "r²SCAN single point with band energies, 2 runs (5 atoms, 144 k-points): 9 s (bands at 4 k-points) and 19 s (bands at 104 k-points) on 4 vCPUs (AMD EPYC).", "HSE06 single point with band energies (5 atoms, 100 k-points, bands at 2 k-points): 13 s on 16 vCPUs (AMD EPYC).", "r²SCAN+SOC single point with band energies (5 atoms, 100 k-points, with a search for the band edges over many further k-points): 9 s on 16 vCPUs (AMD EPYC).", "r²SCAN+SOC ground state and band symmetries (5 atoms, 144 k-points): 16 s on 16 vCPUs (AMD EPYC).", "r²SCAN+SOC single point with independent-particle optics (5 atoms, 144 k-points, 9,216-point k-mesh for the optics, 96 empty bands): 12 min on 32 vCPUs (AMD EPYC).", "r²SCAN single point with independent-particle optics (5 atoms, 144 k-points, 9,216-point k-mesh for the optics, 48 empty bands): 94 s on 16 vCPUs (AMD EPYC).", "r²SCAN single point with independent-particle optics (5 atoms, 240 k-points, 48 empty bands, k·p interpolation between the k-points): 3.6 min on 4 vCPUs (AMD EPYC).", "Together these used 7.5 vCPU-hours."]}}